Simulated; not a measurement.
{"formula": "TeO2", "space_group": "P4_12_12", "property": "core-level binding energy in X-ray photoemission", "of": {"line": "O 1s"}, "method": {"name": "HSE06 without the valence electrons' spin–orbit coupling, with a core electron taken out of one atom in a supercell of 48 atoms, and the valence electrons relaxed (ΔSCF)", "program": "dft", "known_error": "In our tests without moments, this calculation in HSE06 missed 25 measured lines of B to Ti by 0.45 eV on average, mostly on the low side."}, "notes": ["The hole leaves the supercell charged. The DFT code adds 0.46 eV for its periodic images, with the electrons' permittivity of 4.8 to 5.4 that it gives in r²SCAN.", "Counted from the valence band's top, an energy tells as much of that top as of the atom's charge, and a spectrum that is counted from the Fermi level would lie higher.", "The energies are the calculation's own, with no measured line to set their scale. In the supercell, the DFT code's search for a lower state of the electrons was off. Satellites, vibrations and surfaces are left out.", "The remaining notes are on the crystal's structure and ground state.", "The gap in r²SCAN is typically 20 to 30% too narrow, by our tests."], "values": {"binding_energy_from_the_valence_band_top_eV": 527.48, "counted_from": "the valence band's top"}, "structure": {"cell": {"a": 4.845, "c": 7.704}, "sites": [["Te", "4a", 0.0299, 0.0299, 0], ["O", "8b", 0.1388, 0.262, 0.184]], "relaxed_in": "r²SCAN", "starting_structure": "a measured one from the Crystallography Open Database"}, "ground_state": {"method": "r²SCAN", "program": "dft", "energy_above_hull_meV_per_atom": 0, "magnetic_order": "none"}, "notes_on_the_results": {"notes": ["The same calculation in plain r²SCAN gives 528.66 eV. Part of that difference is the core's own, and alike in all of the element's crystals.", "The energies include +0.07 eV, by which a finer search of the k-points moves their zero in the ground state's own functional."]}, "run_times": {"this_property": ["HSE06 single point (12 atoms, 32 k-points): 14 s on 16 vCPUs (AMD EPYC).", "r²SCAN DFPT permittivity and Born charges with their ground state (12 atoms, 75 k-points, 75-point k-mesh for the density and further k-points of its own for the field's response): 7 s on 16 vCPUs (AMD EPYC).", "pydefect, image-charge correction: 2 s on 4 vCPUs (AMD EPYC).", "HSE06 ΔSCF core-level binding energy from a ground state and a spin-polarised core-hole run (48 atoms, 2×2×2 k-mesh): 12 min on 32 vCPUs (AMD EPYC).", "r²SCAN single point (12 atoms, 32 k-points): 7 s on 4 vCPUs (AMD EPYC).", "r²SCAN ΔSCF core-level binding energy from a ground state and a spin-polarised core-hole run (48 atoms, 2×2×2 k-mesh): 46 s on 16 vCPUs (AMD EPYC).", "Together these used 6.6 vCPU-hours."]}}